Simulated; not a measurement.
{"formula": "C16H10N4O8Zn2", "space_group": "P2_1/c", "property": "refractive index and optical absorption", "method": {"name": "r²SCAN+rVV10 by independent particles, moved to HSE06's gap, without excitons, local fields, phonons or spin–orbit coupling", "program": "dft", "known_error": "In our tests on 54 crystals with direct gaps over 1.2 eV, it missed the refractive index measured below the gap by 3% on average, while Abbe numbers were about a quarter too high, and absorption near the edge was often only half the measured."}, "notes": ["Local fields, which are strong in a molecule or a molecular ion, would lower the index most along its bonds, and can halve the birefringence, though they hardly changed a carbonate's.", "The onsets share the error of HSE06's gap. In our tests on 150 semiconductors to which it gave 1 to 4 eV, HSE06 missed the measured gap by 0.3 eV on average, and was up to about 1 eV too narrow in ionic ones.", "The remaining notes are on the crystal's structure and ground state.", "The gap in r²SCAN+rVV10 is typically 20 to 30% too narrow, by our tests."], "values": {"refractive_index_at_long_wavelengths": 1.77, "electronic_permittivity": 3.13, "refractive_index_at_589_nm": 1.84, "refractive_index_at_589_nm_by_polarisation": {"at 32° from a": 1.53, "along b": 1.89, "at 45° from c": 2.05}, "birefringence_at_long_wavelengths": 0.425, "birefringence_at_589_nm": 0.521, "abbe_number": 13, "onset_of_direct_absorption_at_1_per_μm_eV": 3.41, "onset_above_band_gap_eV": 0.22, "onset_of_direct_absorption_at_10_per_μm_eV": 3.71, "direct_absorption_at_589_nm_per_μm": 0, "efficiency_of_an_ideal_solar_cell_0.5_μm_thick_by_direct_absorption_percent": 1.9}, "structure": {"cell": {"a": 11.819, "b": 8.272, "c": 8.983, "beta": 102.09}, "sites": [["Zn", "4e", 0.1228, 0.0537, 0.1276], ["C", "4e", 0.0661, 0.192, 0.8243], ["C", "4e", 0.17, 0.213, 0.4169], ["C", "4e", 0.197, 0.7092, 0.0703], ["C", "4e", 0.3141, 0.6728, 0.7557], ["C", "4e", 0.3427, 0.6663, 0.2655], ["C", "4e", 0.4244, 0.5802, 0.3808], ["C", "4e", 0.4248, 0.0888, 0.8904], ["C", "4e", 0.5014, 0.6671, 0.4922], ["O", "4e", 0.0224, 0.2409, 0.6947], ["O", "4e", 0.0344, 0.0719, 0.893], ["O", "4e", 0.2033, 0.0936, 0.3523], ["O", "4e", 0.2127, 0.2425, 0.0504], ["N", "4e", 0.2228, 0.6477, 0.6357], ["N", "4e", 0.2673, 0.5946, 0.1455], ["H", "4e", 0.1298, 0.6864, -0.029], ["H", "4e", 0.2641, 0.0242, 0.6154], ["H", "4e", 0.35, 0.5753, 0.8294], ["H", "4e", 0.3664, 0.1606, 0.8065], ["H", "4e", 0.5034, 0.7021, -0.0132]], "relaxed_in": "r²SCAN+rVV10", "starting_structure": "a measured one from the Crystallography Open Database"}, "ground_state": {"method": "r²SCAN+rVV10", "program": "dft", "energy_above_hull_meV_per_atom": 170, "magnetic_order": "none"}, "notes_on_the_results": {"notes": ["Every transition is moved up by 0.81 eV, which makes the least direct gap 3.19 eV, as in HSE06. That is also its band gap.", "The transition across r²SCAN+rVV10's least direct gap, at Γ, is weak: its Kane energy 2|p|²/m is 0.01 eV, as a mean over polarisations. The first transition at that point whose mean Kane energy is 1 eV or more lies 0.51 eV higher.", "Some polarisation reaches 1 per μm at 3.25 eV, and at 4.62 eV all of them do, a spread of 1.37 eV. The first polarisation lies along b and the last at 22° from a, 90° apart. In between, the strongest absorption falls back to 0.81 per μm, at 3.32 eV.", "Up to 10 eV, the mean ε₂, smoothed by 0.1 eV, has 5 peaks, of which the lowest in energy and the most prominent are 6.4 at 3.9 eV, 1.8 at 5.5 eV, 3.0 at 6.2 eV and 1.9 at 7.8 eV.", "Sunlight (AM1.5G) offers 1.1 mA/cm² above the band gap of 3.19 eV, of which a film 500 nm thick on a mirror, with no reflection at its front, absorbs 0.7. With only the radiative loss of a perfect absorber with that gap, a film's efficiency would be 1.9%.", "The remaining notes are on the crystal's structure and ground state.", "Its volume ends 7% smaller and its cell's a ends 9% shorter than in the measured structure from which it began."]}, "run_times": {"this_property": ["HSE06 single point with band energies (80 atoms, 12 k-points, bands at 6 k-points): 47 s on 32 vCPUs (AMD EPYC).", "r²SCAN+rVV10 single point with independent-particle optics (80 atoms, 24 k-points, 12-point k-mesh for the optics, 367 bands, k·p interpolation between the k-points): 62 s on 16 vCPUs (AMD EPYC).", "r²SCAN+rVV10 single point with independent-particle optics (80 atoms, 24 k-points, 1 k-point for the optics, 105 empty bands): 58 s on 16 vCPUs (AMD EPYC).", "Together these used 57 vCPU-minutes."]}}